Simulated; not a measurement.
{"material": "amorphous SiO₂/largely crystalline HfO₂ with an oxide layer of Sn, at 10.9×10¹⁴ cations/cm²", "family": "thinner and thicker dipole layers between amorphous silica and largely crystalline hafnia", "design": {"dopant": "Sn", "codopant": null, "share": 50, "cations": 12}, "added_cations_1e14_per_cm2": {"Sn": 10.88}, "method": "Learned potentials made this structure. NEP89 quenched the two films, and PET-MAD relaxed them, and then, with every mass set to 25 u, melted the middle of the stack at 5000 K, held it at 3200 K for 4.5 ps, cooled it to 1400 K in 9 ps and then to 100 K, and relaxed it. r²SCAN at 500 eV (PAW, Γ point, dipole correction) then relaxed it for up to 12 steps, towards 0.12 eV/Å. Atoms tagged 0 stayed where the potentials put them, and those tagged 2 moved as one body. The undoped stacks' and crystalline oxides' values were calculated beforehand in the DFT code, with the same PAW files. A threshold shift is the vacuum step of a blank, which is the same stack with a layer of HfO₂, less this stack's. The blank's layer has as many cations as this one. What HSE06 adds to the blank is taken from a blank with eight. No cell was tested for whether bonds still join the silica to the hafnia.", "check_against_measurements": "At this dose the method failed its check. With La, Al and Y, mean shifts from the blank were 0.37 V off, where predicting no shift gives 0.29, though the three came out in the measured order. From the stack with no layer, which wasn't the check's zero, they were 0.20 V off. The measured values were interpolated or scaled from other doses, and the other elements and quantities are unchecked at this one. No measured shift was compared for Sn.", "limits": "There is no silicon channel, gate metal or fixed charge, and the layer was put at the interface by hand. The potentials have no explicit long-range electrostatics. PET-MAD's energies favour large dipoles more than r²SCAN's do, so it probably exaggerates differences between layers. The slab's free faces can set its gap. The melt's height is fixed by an assumed volume for each oxide, which the added thickness mostly repeats.", "note": "This is one small glass. Its step scatters from glass to glass by 0.6 to 1.2 V, depending on the layer, so only the mean of many is a prediction. A state's shares are as the DFT code divides it among the atoms, and another division would give other shares.", "zero_of_the_shifts": "The blank only adds HfO₂ to HfO₂, which should shift nothing, yet its vacuum step lies 0.41 ± 0.05 V from that of the stack with no layer, for an unknown cause. So the zero of these shifts is unsure by about that much, and those from the blank were mostly more negative than the measured ones.", "threshold_shift_of_all_cells_V": {"mean": 0.073, "standard_error": 0.07, "cells": 122, "mean_from_the_stack_with_no_layer": 0.473}, "r2SCAN": {"vacuum_step_hafnia_less_silica_eV": -2.068, "slab_gap_eV": 2.728, "highest_filled_state_shares": {"Si": 0.0, "O": 0.97, "Hf": 0.0, "Sn": 0.02}, "lowest_empty_state_shares": {"Si": 0.03, "O": 0.61, "Hf": 0.03, "Sn": 0.34}, "threshold_shift_V": 0.455, "largest_force_left_eV_per_angstrom": 0.107, "dopants": {"Sn": {"effective_coordination_number": 4.9, "oxygen_bond_angstrom": 2.032, "share_of_its_oxygens_on_Si": 0.32, "share_of_its_oxygens_on_Hf": 0.4}}, "Si_O_Si_bridges": 42, "oxygens_on_one_Si": 12, "O_O_bonds": 0}, "structure_from_the_learned_potentials": {"cell_angstrom": [10.5, 10.5, 31.0], "elements": "Si O Si O O Si Si O Si O O O O Si O Si O O O O Si O Si O O Si Si Si O O O O Si O O Si O O O Si O O O Si O Si O O O O O O O Si Si O O O O O O O Si Si Si O Si O O Si O O Hf Hf Hf Hf Hf O O O Hf Hf O Hf Hf O O O O O O Hf O O O O O O Hf Hf O Hf O O O O O O Hf O O O Hf O Hf O Hf Hf O O O O O Hf O Hf O O O O O Hf Hf O Hf Hf O O O O O O O O O O Sn O Sn O O O Sn Sn Sn O O O O O O Sn O Sn Sn O O Sn O Sn O O Sn O O O O Sn O O", "tags": "111100101001000000000101111000010101001010100010101100110001111111110011222122222111221121121212111112121112121222121121221212121221122121112122111111111111111111111111111111111111", "positions_angstrom": [[7.1, 4.766, 9.246], [6.633, 7.469, 14.2], [0.047, 8.515, 13.173], [7.448, 9.902, 15.332], [0.617, 8.298, 5.909], [5.634, 7.336, 8.59], [6.63, 7.096, 12.612], [6.863, 6.361, 9.04], [8.334, 0.606, 14.61], [8.092, 10.269, 7.986], [0.619, 5.64, 6.045], [4.783, 7.88, 9.798], [3.835, 1.949, 5.419], [0.667, 4.243, 6.875], [4.625, 6.351, 7.764], [8.202, 0.136, 6.391], [4.425, 3.103, 7.661], [7.179, 9.641, 5.579], [0.771, 4.534, 8.474], [8.822, 2.155, 8.62], [4.677, 1.736, 8.499], [5.822, 4.099, 9.996], [8.435, 2.931, 7.253], [2.125, 0.669, 9.73], [7.804, 8.091, 18.068], [7.75, 3.454, 14.294], [3.296, 0.916, 10.815], [1.352, 7.004, 6.505], [7.817, 1.752, 6.268], [5.42, 7.312, 5.418], [9.778, 3.491, 6.553], [10.05, 6.369, 10.072], [3.579, 0.453, 6.062], [8.648, 0.717, 13.017], [2.006, 3.444, 6.443], [4.707, 8.712, 11.161], [9.753, 10.49, 5.911], [1.272, 7.04, 8.139], [6.106, 8.496, 11.928], [5.799, 8.831, 5.984], [8.98, 0.153, 18.371], [2.869, 7.014, 5.957], [2.542, 0.611, 15.716], [7.788, 0.97, 9.034], [6.238, 1.427, 8.823], [0.658, 9.84, 6.407], [8.321, 4.576, 10.292], [2.009, 0.063, 5.852], [1.51, 8.711, 10.249], [0.725, 9.852, 8.016], [7.833, 0.414, 10.571], [9.348, 3.634, 14.618], [3.978, 0.544, 7.64], [3.627, 3.347, 6.265], [2.047, 7.537, 11.224], [10.277, 0.209, 10.535], [5.976, 8.555, 7.577], [4.214, 4.76, 5.666], [7.401, 4.099, 7.776], [2.704, 1.115, 12.287], [0.93, 7.403, 12.364], [4.088, 2.08, 10.006], [9.116, 5.658, 11.225], [0.908, 5.962, 9.283], [9.038, 10.474, 11.582], [3.414, 8.071, 11.939], [0.967, 10.084, 9.611], [8.024, 6.642, 11.936], [4.566, 9.791, 5.501], [4.319, 6.324, 6.161], [2.114, 6.144, 10.382], [9.987, 5.008, 12.395], [6.916, 4.408, 24.05], [9.504, 2.654, 25.149], [4.253, 9.657, 25.142], [2.624, 4.295, 20.225], [9.506, 9.654, 25.146], [8.357, 0.908, 25.574], [5.507, 6.155, 23.566], [2.785, 6.156, 23.762], [1.67, 4.408, 24.053], [7.609, 4.439, 19.54], [1.558, 9.621, 19.966], [0.088, 2.484, 21.426], [9.503, 6.153, 25.148], [5.547, 4.41, 25.525], [2.87, 4.232, 18.119], [1.05, 4.396, 21.808], [0.297, 7.909, 25.515], [6.73, 7.917, 21.855], [9.501, 0.673, 21.176], [1.67, 7.908, 24.045], [3.935, 5.963, 19.866], [8.355, 4.408, 25.577], [4.513, 2.851, 16.146], [0.296, 4.403, 25.523], [4.005, 4.398, 21.793], [4.198, 7.86, 21.604], [5.269, 6.072, 21.48], [2.87, 0.849, 20.23], [3.02, 0.757, 18.157], [6.919, 7.902, 24.047], [4.078, 9.647, 19.889], [2.783, 2.659, 23.765], [6.768, 0.967, 21.834], [9.686, 0.709, 15.468], [5.5, 5.98, 12.34], [0.258, 2.65, 23.567], [5.273, 2.702, 21.487], [8.037, 6.153, 23.755], [1.145, 9.185, 17.24], [5.504, 2.665, 23.566], [6.92, 0.907, 24.047], [2.782, 9.658, 23.754], [2.85, 7.906, 20.08], [5.546, 0.909, 25.514], [7.855, 1.169, 20.004], [5.42, 9.65, 21.41], [8.357, 7.9, 25.574], [1.422, 2.538, 20.002], [8.032, 2.659, 23.76], [3.106, 7.911, 25.572], [3.402, 7.682, 18.069], [4.253, 2.659, 25.151], [1.44, 7.905, 21.93], [1.667, 0.907, 24.047], [9.335, 8.995, 12.176], [3.106, 0.906, 25.573], [1.472, 6.209, 19.964], [0.255, 9.658, 23.561], [5.547, 7.908, 25.518], [7.838, 7.74, 20.012], [4.224, 5.681, 17.751], [3.106, 4.41, 25.582], [4.255, 6.158, 25.151], [0.123, 6.305, 21.361], [5.506, 9.653, 23.558], [6.725, 1.291, 17.855], [4.247, 0.858, 21.747], [8.98, 3.021, 20.386], [0.262, 6.152, 23.568], [1.46, 0.865, 21.942], [0.297, 0.902, 25.521], [8.029, 9.654, 23.765], [4.848, 10.384, 13.63], [0.598, 2.177, 17.423], [10.115, 3.681, 16.48], [5.93, 4.566, 18.093], [3.133, 9.428, 16.966], [4.329, 3.368, 13.157], [7.369, 3.561, 12.746], [6.553, 2.722, 19.915], [6.409, 3.042, 16.826], [2.741, 2.34, 16.941], [5.512, 8.963, 14.79], [4.149, 5.68, 15.842], [7.409, 1.933, 14.929], [6.526, 6.222, 19.871], [5.297, 9.38, 16.789], [9.531, 8.145, 21.082], [3.887, 2.647, 20.004], [3.405, 4.355, 14.591], [2.133, 5.46, 13.613], [0.273, 9.648, 21.481], [5.642, 4.079, 11.936], [0.987, 9.752, 13.574], [9.994, 7.562, 14.346], [2.849, 10.382, 13.856], [3.444, 8.685, 15.08], [0.259, 5.723, 14.091], [4.404, 10.225, 10.794], [8.413, 3.686, 17.689], [7.161, 9.854, 17.482], [1.878, 3.39, 15.497], [9.014, 5.844, 20.195], [6.829, 4.297, 15.31], [0.122, 5.5, 16.099], [0.056, 0.249, 17.152], [6.917, 9.751, 19.895], [6.635, 4.441, 21.848]]}, "structure_after_r2SCAN": {"cell_angstrom": [10.5, 10.5, 31.0], "elements": "Si O Si O O Si Si O Si O O O O Si O Si O O O O Si O Si O O Si Si Si O O O O Si O O Si O O O Si O O O Si O Si O O O O O O O Si Si O O O O O O O Si Si Si O Si O O Si O O Hf Hf Hf Hf Hf O O O Hf Hf O Hf Hf O O O O O O Hf O O O O O O Hf Hf O Hf O O O O O O Hf O O O Hf O Hf O Hf Hf O O O O O Hf O Hf O O O O O Hf Hf O Hf Hf O O O O O O O O O O Sn O Sn O O O Sn Sn Sn O O O O O O Sn O Sn Sn O O Sn O Sn O O Sn O O O O Sn O O", "tags": "111100101001000000000101111000010101001010100010101100110001111111110011222122222111221121121212111112121112121222121121221212121221122121112122111111111111111111111111111111111111", "positions_angstrom": [[7.088, 4.769, 9.218], [6.753, 7.425, 14.176], [-0.023, 8.445, 13.206], [7.907, 9.862, 15.097], [0.617, 8.298, 5.909], [5.634, 7.336, 8.59], [6.641, 7.042, 12.602], [6.863, 6.361, 9.04], [8.659, 0.692, 14.493], [8.092, 10.269, 7.986], [0.619, 5.64, 6.045], [4.81, 7.824, 9.844], [3.835, 1.949, 5.419], [0.667, 4.243, 6.875], [4.625, 6.351, 7.764], [8.202, 0.136, 6.391], [4.425, 3.103, 7.661], [7.179, 9.641, 5.579], [0.771, 4.534, 8.474], [8.822, 2.155, 8.62], [4.677, 1.736, 8.499], [5.793, 4.109, 9.934], [8.435, 2.931, 7.253], [2.134, 0.713, 9.695], [8.244, 7.797, 17.78], [7.839, 3.441, 14.169], [3.296, 0.889, 10.8], [1.352, 7.004, 6.505], [7.817, 1.752, 6.268], [5.42, 7.312, 5.418], [9.778, 3.491, 6.553], [10.027, 6.395, 10.0], [3.579, 0.453, 6.062], [8.985, 0.878, 12.921], [2.006, 3.444, 6.443], [4.676, 8.681, 11.174], [9.753, 10.49, 5.911], [1.272, 7.04, 8.139], [6.032, 8.484, 12.034], [5.799, 8.831, 5.984], [9.49, -0.14, 18.025], [2.869, 7.014, 5.957], [2.478, 0.476, 15.621], [7.788, 0.97, 9.034], [6.238, 1.427, 8.823], [0.658, 9.84, 6.407], [8.31, 4.563, 10.248], [2.009, 0.063, 5.852], [1.68, 8.714, 10.168], [0.725, 9.852, 8.016], [7.883, 0.417, 10.574], [9.461, 3.616, 14.398], [3.978, 0.544, 7.64], [3.627, 3.347, 6.265], [2.034, 7.532, 11.206], [10.341, 0.084, 10.521], [5.976, 8.555, 7.577], [4.214, 4.76, 5.666], [7.401, 4.099, 7.776], [2.638, 0.958, 12.265], [0.844, 7.474, 12.255], [4.117, 2.06, 10.032], [9.094, 5.675, 11.136], [0.906, 5.958, 9.268], [9.111, 10.471, 11.552], [3.387, 8.06, 11.981], [1.04, 10.06, 9.574], [7.986, 6.666, 11.811], [4.566, 9.791, 5.501], [4.319, 6.324, 6.161], [2.095, 6.125, 10.391], [9.949, 5.033, 12.304], [7.443, 4.12, 23.775], [10.031, 2.366, 24.873], [4.78, 9.369, 24.866], [3.141, 4.012, 20.01], [10.033, 9.366, 24.871], [8.884, 0.62, 25.299], [6.034, 5.867, 23.29], [3.312, 5.868, 23.486], [2.197, 4.119, 23.777], [8.108, 4.158, 19.286], [2.097, 9.324, 19.718], [0.595, 2.195, 21.151], [10.03, 5.865, 24.872], [6.074, 4.122, 25.25], [3.29, 3.989, 17.909], [1.572, 4.109, 21.548], [0.824, 7.621, 25.239], [7.268, 7.639, 21.578], [10.038, 0.378, 20.844], [2.197, 7.62, 23.769], [4.44, 5.694, 19.621], [8.882, 4.119, 25.301], [4.886, 2.387, 16.065], [0.823, 4.115, 25.247], [4.542, 4.114, 21.542], [4.732, 7.576, 21.375], [5.801, 5.792, 21.209], [3.393, 0.563, 19.988], [3.464, 0.479, 17.92], [7.446, 7.614, 23.771], [4.608, 9.353, 19.629], [3.31, 2.371, 23.489], [7.296, 0.68, 21.554], [9.948, 1.065, 15.434], [5.508, 5.921, 12.368], [0.785, 2.361, 23.291], [5.806, 2.401, 21.213], [8.564, 5.865, 23.479], [1.521, 8.888, 17.036], [6.031, 2.377, 23.29], [7.447, 0.619, 23.771], [3.31, 9.37, 23.478], [3.368, 7.609, 19.885], [6.073, 0.621, 25.238], [8.391, 0.89, 19.662], [5.967, 9.376, 21.134], [8.884, 7.612, 25.299], [1.964, 2.248, 19.777], [8.559, 2.371, 23.484], [3.633, 7.623, 25.296], [3.86, 7.411, 17.848], [4.78, 2.371, 24.876], [1.959, 7.614, 21.66], [2.194, 0.619, 23.772], [9.243, 9.021, 12.278], [3.633, 0.618, 25.297], [1.986, 5.92, 19.717], [0.782, 9.37, 23.286], [6.074, 7.62, 25.242], [8.364, 7.451, 19.724], [4.651, 5.431, 17.5], [3.633, 4.122, 25.306], [4.782, 5.87, 24.875], [0.629, 6.012, 21.087], [6.033, 9.365, 23.283], [7.213, 0.986, 17.668], [4.772, 0.567, 21.49], [9.5, 2.74, 20.117], [0.789, 5.864, 23.292], [1.971, 0.567, 21.675], [0.824, 0.614, 25.245], [8.556, 9.366, 23.489], [4.905, 10.545, 13.632], [1.016, 1.975, 17.357], [10.421, 3.265, 16.206], [6.296, 4.299, 17.932], [3.516, 9.17, 16.869], [4.192, 3.341, 12.918], [7.352, 3.52, 12.652], [7.072, 2.439, 19.651], [6.722, 2.748, 16.703], [3.082, 2.17, 16.788], [5.774, 9.075, 14.565], [4.306, 5.416, 15.615], [7.578, 1.885, 14.787], [7.044, 5.96, 19.604], [5.704, 9.228, 16.581], [10.058, 7.858, 20.81], [4.412, 2.362, 19.739], [3.302, 4.392, 14.311], [1.989, 5.526, 13.506], [0.787, 9.361, 21.202], [5.633, 4.036, 11.857], [0.945, 9.614, 13.769], [9.917, 7.43, 14.325], [2.887, 10.221, 13.801], [3.72, 8.617, 14.925], [0.111, 5.582, 14.091], [4.399, 10.189, 10.78], [8.759, 3.341, 17.459], [7.636, 9.573, 17.231], [2.102, 3.158, 15.31], [9.524, 5.564, 19.935], [6.993, 4.208, 15.278], [0.302, 5.171, 16.039], [0.598, 0.059, 16.774], [7.451, 9.464, 19.626], [7.171, 4.16, 21.575]]}, "run_times": ["melt and quench of 2 cells with the learned potential PET-MAD, 64 runs (180 atoms): 2,368 to 6,278 s each on 4 vCPUs (AMD EPYC, Intel Xeon).", "r²SCAN relaxation, 126 runs (180 atoms): 95 to 953 s each on 16 vCPUs (AMD EPYC, Intel Xeon).", "HSE06 single point, 4 runs (180 atoms): 495 to 912 s each on 16 vCPUs (AMD EPYC, Intel Xeon)."]}